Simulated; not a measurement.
{"formula": "Cs3LiTi7O16", "space_group": "P1", "property": "point defect", "of": {"defect": "Ba on Cs's site", "site": ["Cs", "1a", 0.6946, 0.318, 1.0157]}, "method": {"name": "r²SCAN supercell at one k-point, searched from several starting structures in PBEsol, relaxed in VASP, given its energies by single points in our DFT code, corrected for its size, and set against HSE06's band edges", "program": "VASP 6.6.1 for the supercells' structures, with our DFT code for their energies, our DFT code for the band edges and the permittivity, and pydefect 0.10.1 for the correction", "known_error": "Twenty donors' levels were 0.15 eV from measured ones on average, but the seven deeper than 0.1 eV were 0.4 off and the worst 1.4; formation energies were 0.5 eV off for Schottky and Frenkel pairs, nearly all in halides, and a like calculation of neutral oxygen vacancies was 0.8 eV off. All those tests but the oxygen vacancies' had VASP's energies for the supercells, and not our DFT code's. The cells weren't relaxed again in our DFT code, which would usually change the energies only slightly. A capture's relaxation and emission peak are more sensitive to that."}, "notes": ["Charges from +1 to −1 were calculated, in a supercell of 81 atoms whose images lie 10.3 Å apart. There, at one mean-value k-point, away from Γ, VASP relaxed twelve defect structures with PBEsol, and then, with r²SCAN, the best at each charge that the defect held. A relaxation stops, often at its first step in the second functional, once it is predicted to gain under 4 meV more in the first or 8 meV in the second, and that gain is counted. One that runs out of steps may have up to 50 meV left. The size correction (after Kumagai and Oba) uses a static permittivity of 9 to 55 by axis. Of three sites it is on the one that is lowest at a charge of +1, by 0.00 and 0.19 eV in PBEsol. Its other charges were started only there, and on another site its levels may differ.", "Only the nearest neighbours are listed, so longer bonds may be left out. In such a compound of Ti, HSE06's gap may be too wide as well as too narrow, and the levels' depths err with it. The edges' error also passes into the formation energies of charged states, and of those with a shallow or localised carrier.", "The remaining notes are on the crystal's structure and ground state.", "In a wide-gap oxide of Ti, V, Nb, Ta, Mo or W, the gap in r²SCAN is typically 0 to 15% below the measured edge of absorption, by our tests."], "caution": "Some of these results are doubtful; see the notes after them.", "structure": {"cell": {"a": 7.06, "b": 7.089, "c": 8.819, "alpha": 103.73, "beta": 89.93, "gamma": 114.7}, "sites": [["Cs", "1a", 0, 0, 0], ["Cs", "1a", 0.311, 0.6888, 1.0077], ["Cs", "1a", 0.6946, 0.318, 1.0157], ["Li", "1a", 0.0445, 0.6405, 0.3747], ["Ti", "1a", -0.0431, 0.3567, 0.6179], ["Ti", "1a", 0.2035, 0.0981, 0.6194], ["Ti", "1a", 0.285, 0.3971, 0.3735], ["Ti", "1a", 0.449, 0.8498, 0.6183], ["Ti", "1a", 0.5464, 0.145, 0.3906], ["Ti", "1a", 0.7107, 0.6037, 0.6191], ["Ti", "1a", 0.803, 0.8811, 0.3741], ["O", "1a", 0.0545, 0.1639, 0.4429], ["O", "1a", 0.1521, 0.4391, 0.2325], ["O", "1a", 0.0967, 0.272, 0.752], ["O", "1a", 0.2063, 0.5736, 0.5653], ["O", "1a", 0.3134, 0.9241, 0.4522], ["O", "1a", 0.3347, 1.0096, 0.7559], ["O", "1a", 0.3989, 0.2137, 0.2563], ["O", "1a", 0.4502, 0.3349, 0.5756], ["O", "1a", 0.5532, 0.6628, 0.4389], ["O", "1a", 0.6023, 0.7772, 0.7509], ["O", "1a", 0.6567, 0.9834, 0.2566], ["O", "1a", 0.6967, 0.0887, 0.5751], ["O", "1a", 0.7976, 0.4111, 0.4523], ["O", "1a", 0.8911, 0.7357, 0.233], ["O", "1a", 0.8667, 0.5418, 0.7556], ["O", "1a", 0.9388, 0.8413, 0.565]], "relaxed_in": "r²SCAN", "starting_structure": "a guess, made by putting other elements into another crystal's structure, and relaxing or resizing it with learned potentials"}, "values": {"host_band_gap_eV": 4.56, "stable_charges": [1, 0], "further_charges_may_be_stable": true, "transition_levels": [{"charges": "+1/0", "above_valence_band_eV": 3.87, "below_conduction_band_eV": 0.69, "kind": "electron localised at the defect"}], "formation_energy_with_fermi_level_at_valence_band_top_eV": {"+1": -2.95, "0": 0.92}, "formation_energy_with_fermi_level_in_mid_gap_eV": -0.67, "growth_for_these_energies": {"favours_the_defect": "most", "chemical_potentials_from_elements_at_0_K_eV": {"Ba": -2.37, "Cs": -0.59}, "in_equilibrium_with": ["solid Li₂TiO₃ from the Materials Project", "solid Ba₂Ti₆O₁₃ from the Materials Project", "solid Cs₂Ti₂O₅ (structure by analogy)"]}, "unpaired_electrons": {"+1": 0, "0": 1}, "capture_of_a_carrier": {"charge_before": 0, "captures": "hole", "zero_phonon_line_eV": 3.87, "relaxation_energy_eV": 0.94, "mean_phonon_energy_meV": 75, "huang_rhys_factor": 12.5, "classical_barrier_to_nonradiative_capture_eV": 2.28, "emission_peak_if_radiative_eV": 2.93, "emission_width_at_300_K_eV": 0.66}}, "ground_state": {"method": "r²SCAN", "program": "our DFT code", "energy_above_hull_meV_per_atom": 0, "magnetic_order": "none"}, "notes_on_the_results": {"notes": ["Aligned by the mean electrostatic potential, HSE06's valence-band top lies 0.68 eV below r²SCAN's, and its conduction-band bottom 0.56 eV above r²SCAN's, whose gap is 3.32 eV with the supercell's settings. Unless it is said below, a deep level stays put while those edges move, so its depth changes by that edge's shift.", "The formation energies and levels are from single points in our DFT code with r²SCAN, at the same k-point, on the structures that VASP relaxed: the perfect cell's and the defect's at a charge of +1, and also as the trapped electron distorts it. The elements' energies are our DFT code's too, as the chemical potentials are. The structures, the spins, the orbitals that decide which states count and the relaxation that follows a capture are VASP's. So are r²SCAN's own gap and band edges above, and the energy by which the perfect crystal traps a carrier, which therefore compares only roughly with the energies here.", "At the level (+1/0) the electron is localised on a single Ti (one with 6 O neighbours). Its energy is taken from the orbital that it fills, in the distorted cell with that orbital empty, since r²SCAN would spread it out, and moves with the conduction-band bottom from r²SCAN to HSE06. It isn't known whether the defect can turn negative, since no starting structure put a second electron into the first one's distortion.", "At a charge of +1, it has 5 O at 2.54 to 3.09 Å, where Cs had 6 O at 2.87 to 3.47 Å (of which 2 O are now 3.48 to 3.59 Å away), and lies 0.7 Å off the site. At a charge of 0 the defect has the localised electron. 73% of its orbital is on one Ti, with 11% on another Ti nearby. The first Ti's 6 bonds to O, of 1.89 to 2.15 Å, lengthen by between 0.01 and 0.15 Å.", "At a charge of 0 the defect can capture a hole from the valence-band top, which frees 3.87 eV. The atoms then move, by 1.7 amu^½ Å in mass-weighted distance, and give 0.94 eV to phonons, so the emission peaks at 2.93 eV. Of that relaxation, 0.36 eV is the correction for the cell's size, mostly for the ions' polarisation beyond it. The motion and its forces are only those within the cell. By the forces that set off that motion, the phonons' mean energy is 75 meV, and so the Huang–Rhys factor is 13. That makes the band 0.63 eV wide at half its height in the cold, and 0.66 eV at 300 K. The two states' parabolas cross 2.3 eV up, which is the classical barrier to capture without light. Any error in HSE06's gap passes into these energies. Stiff modes rule the phonons' mean energy, so the Huang–Rhys factor is a lower bound. The hole is taken from its band's edge, though by this method it first traps itself in this crystal, by 0.66 eV, which would lower the zero-phonon line by as much. In our tests in GaN, this method's emission peaks were 0.15 to 0.9 eV too low.", "At a charge of −1 the extra electrons spread widely from each of the search's usual starting structures that settled in PBEsol, whose conduction band lies too low. So four distorted starting structures were relaxed again at a k-point where that band lies 0.06 eV higher. None gave a settled structure with those electrons localised in the gap. A DX centre isn't ruled out.", "By this method an electron also traps itself in the perfect crystal, by 0.56 eV, so no more than the rest of its depth binds it to the defect.", "O₂ is taken as no richer than at 1000 K and 1 bar, and all else is at 0 K. With the Fermi level less than 2.95 eV above the valence-band top its energy is below zero, so it would form until it had pushed the Fermi level back.", "The remaining notes are on the crystal's structure and ground state.", "The crystal's relaxation moved far from the starting structure."]}, "run_times": {"this_property": ["Our DFT code, r²SCAN single point (27 atoms, 24 k-points): 28 s on 4 vCPUs (Intel Xeon).", "Our DFT code, HSE06 single point with band energies (27 atoms, 18 k-points, bands at 4 k-points): 3.1 min on 16 vCPUs (Intel Xeon).", "Our DFT code, r²SCAN single point with band energies (27 atoms, 48 k-points, bands at 4 k-points): 10 s on 16 vCPUs (AMD EPYC).", "Our DFT code, r²SCAN DFPT Γ-point phonons, permittivity and Born charges with their ground state (27 atoms, 24 k-points, further k-points of its own for the field's response): 76 s on 16 vCPUs (AMD EPYC).", "pydefect, finite-size charge corrections, 20 runs: 2 to 7 s each on 4 vCPUs (AMD EPYC), summing to 77 s.", "Our DFT code, r²SCAN single point, 3 runs (81 atoms, 1 k-point): from 18 s to 36 s (charged cell) on 4 vCPUs (Intel Xeon), summing to 88 s.", "Our DFT code, r²SCAN single point with band energies (27 atoms, 48 k-points, bands at 13 k-points): 56 s on 4 vCPUs (Intel Xeon).", "Its runs, timed or not, include those on the perfect crystal, and any on an element, but not those behind its hull of competing phases."]}}